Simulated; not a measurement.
{"series": "The residual resistivity of Ir (fcc) with Ti on sites of Ir", "what_changes": "their number", "about": "These values are gathered from the members' own records, and the series may have further members that aren't given here. A pair of members is compared in the methods that have both. The methods disagree on it if two put it in opposite orders, each by more than any stated margin, and it's otherwise too close to tell if one is within that margin. Signs are counted likewise. A percentage is null where the mean size is within the margin. Agreement between methods doesn't show that they're right.", "quantities": [{"quantity": "the residual resistivity, in µΩ·cm", "methods_and_checks": ["The Kubo–Greenwood formula on plane-wave DFT in VASP, with our own extrapolation from an added scattering rate η to none, in three random supercells of about 200 sites, with their atoms at rest after relaxations by a learned potential and then PBEsol. The cells' scatter leaves a value unsure by several per cent or more, in all the methods alike, so close members' order is unsure. We didn't calculate whether a crystal would hold so much disorder. We compared about 680 of our results with about 3 defects for each 100 sites, in PBEsol, with the dilute limit by another method and program, which they needn't match exactly. In hosts with ample carriers, about 530 defects with no spin gave a median of 0.99 times that limit, with four fifths between 0.78 and 1.22 times, and all between 0.3 and 2.5. Another 70 weak scatterers, whose limit is under 5 µΩ·cm, gave 0.8 to 2.3 times, and 34 that were run with spin 0.2 to 1.9. In semimetals and other hosts with few carriers, 46 gave 0.1 to 3.3 times. That leaves out the cases that we call unresolved and ten whose guests lay in another place, and no larger amount was compared. The functionals share these errors, so their spread is no bound on them. This method narrowly passed its lab check on crystals. r²SCAN (or PBEsol, for three with moments) was off by a factor of 1.32 on average, where our limit for passing is 1.35, against the measured residual resistivities of 21 crystals with 2 to 26% of vacancies or solutes. It gave 0.6 to 1.3 times the measured value, but 3.5 times for one nitride whose perfect crystal is unstable. It put in the right order all ten pairs that differ only in amount, and whose measured values differ by over 20%. None had interstitials or exchanged atoms, and none was of NiAl, TiN, Ru, Mo, Rh or Ir."], "members": [{"member": "2.9 for each 100 of all its sites", "note": "Spin–orbit coupling, which these values lack, raised the resistivity of a lone defect of their sort by 22% in our other runs.", "r²SCAN": 8.8, "PBEsol": 8.2, "LDA": 8.4}, {"member": "5.8 for each 100 of all its sites", "note": "Spin–orbit coupling, which these values lack, raised the resistivity of a lone defect of their sort by 22% in our other runs.", "r²SCAN": 19.3, "PBEsol": 18.5, "LDA": 18.3}, {"member": "12.0 for each 100 of all its sites", "note": "Spin–orbit coupling, which these values lack, raised the resistivity of a lone defect of their sort by 22% in our other runs.", "r²SCAN": 39.6, "PBEsol": 38.5, "LDA": 38.0}], "agreement": {"margin": 2.0, "all methods": {"on_each_member's_sign": {"agree": 3, "disagree": 0}, "on_each_pair's_order": {"agree": 3, "disagree": 0}}, "PBEsol against r²SCAN": {"on_each_member's_sign": {"agree": 3, "disagree": 0}, "on_each_pair's_order": {"agree": 3, "disagree": 0}, "mean_difference": -0.833, "mean_absolute_difference_as_percent_of_the_mean_size": 3.7, "mean_absolute_difference_in_changes_between_members_as_percent_of_their_mean_size": 1.6}, "LDA against r²SCAN": {"on_each_member's_sign": {"agree": 3, "disagree": 0}, "on_each_pair's_order": {"agree": 3, "disagree": 0}, "mean_difference": -1.0, "mean_absolute_difference_as_percent_of_the_mean_size": 4.4, "mean_absolute_difference_in_changes_between_members_as_percent_of_their_mean_size": 3.9}}}]}